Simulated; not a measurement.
{"formula": "Sr2GaTaO6", "space_group": "C2/m", "property": "spin–orbit splittings at the band edges", "method": {"name": "r²SCAN with spin–orbit coupling", "program": "dft", "known_error": "In our tests on 11 semiconductors with no atom heavier than tellurium, r²SCAN's split-off energies were typically 5% under the measured ones (in Carrier and Wei, arXiv:cond-mat/0403409), while its gaps are usually too narrow, and its spin splittings have had only one test against measurement (Sakano et al., arXiv:1205.3005)."}, "notes": ["The bands, and so the gap, were made self-consistent with spin–orbit coupling, with no atom moved.", "The crystal has an inversion, which with time reversal keeps every level twofold, so no band's spins are split.", "The remaining notes are on the crystal's structure and ground state.", "In a wide-gap oxide of Ti, V, Nb, Ta, Mo or W, the gap in r²SCAN is typically 0 to 15% below the measured edge of absorption, by our tests."], "values": {"r²SCAN_gap_without_the_coupling_eV": 4.6, "r²SCAN_gap_with_the_coupling_eV": 4.51, "valence_top_at": "Γ", "conduction_bottom_at": "Γ", "valence_spin_splitting_meV": 0, "valence_spin_splitting_coefficient_α_eV_Å": 0, "conduction_split_off_energy_eV": 0.36, "conduction_spin_splitting_meV": 0, "conduction_spin_splitting_coefficient_α_eV_Å": 0}, "structure": {"cell": {"a": 9.651, "b": 5.574, "c": 5.592, "beta": 125.39}, "sites": [["Sr", "4i", 0.2503, 0, 0.7515], ["Ga", "2a", 0, 0, 0], ["Ta", "2d", 0, 0.5, 0.5], ["O", "4i", 0.25, 0, 0.2885], ["O", "8j", 0.0197, 0.25, 0.7695]], "relaxed_in": "r²SCAN", "starting_structure": "a guess, made by putting other elements into a known structure and scaling its cell"}, "ground_state": {"method": "r²SCAN", "program": "dft", "energy_above_hull_meV_per_atom": 0, "magnetic_order": "none"}, "notes_on_the_results": {"notes": ["Without the coupling, the valence edge at Γ has three levels within 119 meV. With it, the second pair of levels there lies 60 meV lower than the first, and the third 121 meV lower. The closest fit to one threefold level has a split-off energy of 17 meV. That doesn't count as a value, since unrelated levels can fit so small an energy by chance.", "Without the coupling, the conduction edge at Γ has three levels within 56 meV. With it, the second pair of levels there lies 36 meV higher than the first, and the third 380 meV higher. That fits one threefold level which the crystal field has split, with a split-off energy of 360 meV, though the levels' orbitals weren't examined.", "The remaining notes are on the crystal's structure and ground state.", "The crystal's relaxation began in space group P2_1/c with 20 atoms in the primitive cell, and ended within 0.03 Å of the higher symmetry of space group C2/m."]}, "run_times": {"this_property": ["r²SCAN+SOC single point with band energies (10 atoms, 4×4×4 k-mesh, with a search for the band edges over many further k-points): 8 s on 16 vCPUs (Intel Xeon)."]}}